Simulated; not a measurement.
{"formula": "PuTeBr", "space_group": "Cmcm", "property": "effective masses", "method": {"name": "r²SCAN+rVV10 without spin–orbit coupling or phonons, as the bare bands' conductivity masses, averaged over each edge's carriers at 300 K", "program": "The DFT code and BoltzTraP2 26.3.1", "known_error": "We have no test on magnets or on bands as narrow as its electrons', whose masses depend strongly on the functional, and whose real carriers often hop as small polarons."}, "notes": ["The layers lie in the ac plane.", "A carrier's mass is the harmonic mean over directions.", "The distance to the next band is the least at one k-point, among the states within 0.1 eV of the edge.", "The moments are held in their order, which a real crystal may have lost at 300 K. Another order, even of nearly the same energy, can halve or double a heavy mass.", "Values are capped at 50 mₑ. A heavier mass is only rough, and the interpolation's noise can make it far too light.", "In reality an actinide's 5f bands are much changed by spin–orbit coupling and by correlation, which are left out, so the figures for any edge that is made of them are only a rough guide.", "The remaining notes are on the crystal's structure and ground state.", "A partly filled 5f shell has several states in r²SCAN, and a calculation can end in one that is up to 0.1 eV per atom above the lowest, with another gap and another ranking of the magnetic orders.", "r²SCAN puts the filled 5f levels of plutonium too high and the empty ones too low, so the real gap may be much wider than r²SCAN's.", "r²SCAN+rVV10 can choose the wrong magnetic order, or give one to a crystal that really has none."], "caution": "Some of these results are doubtful; see the notes after them.", "values": {"electron_mass_mₑ": 6.0, "electron_masses_by_direction_mₑ": {"along c": 2.7, "along a": 8.0, "along b": "over 50"}, "electron_mass_within_layers_mₑ": 4.0, "electron_density_of_states_mass_mₑ": 9.6, "effective_density_of_conduction_states_at_300_K_per_cm3": 7.5e+20, "distance_to_the_next_conduction_band_of_its_spin_eV": 0.0, "hole_mass_mₑ": 0.74, "hole_masses_by_direction_mₑ": {"along c": 0.28, "along a": 2.2, "along b": "over 50"}, "hole_mass_within_layers_mₑ": 0.49, "hole_density_of_states_mass_mₑ": 1.9, "effective_density_of_valence_states_at_300_K_per_cm3": 6.4e+19, "distance_to_the_next_valence_band_of_its_spin_eV": 0.01}, "structure": {"cell": {"a": 4.366, "b": 16.002, "c": 6.291}, "sites": [["Pu", "4c", 0, 0.1738, 0.25], ["Te", "4c", 0, 0.8156, 0.25], ["Br", "4c", 0, 0.5576, 0.25]], "relaxed_in": "r²SCAN+rVV10", "starting_structure": "a calculated one from the Alexandria database"}, "ground_state": {"method": "r²SCAN+rVV10", "program": "dft", "energy_above_hull_meV_per_atom": 70, "magnetic_order": "antiferromagnetic"}, "notes_on_the_results": {"notes": ["Electrons: 2.67 mₑ along c, 7.95 along a and 5400 along b, with a harmonic mean of 5.99. Within the layers the mass runs from 2.67 mₑ along c to 7.95 along a, with a harmonic mean of 3.99. Their density-of-states mass, with all bands and valleys, is 9.62 mₑ. Two bands of one spin meet at the edge, to within 5 meV.", "Holes: 0.28 mₑ along c, 2.23 along a and over 14000 along b, with a harmonic mean of 0.74. Within the layers the mass runs from 0.28 mₑ along c to 2.23 along a, with a harmonic mean of 0.49. Their density-of-states mass, with all bands and valleys, is 1.87 mₑ. At the edge's own wavevector, the next band of its spin lies 0.03 eV lower. Among the states within 0.1 eV of the edge, that vertical distance falls to about 0.01 eV.", "The gap of these bands, 0.54 eV, is well under HSE06's, 1.96, so a light band's mass is probably too light.", "The magnetic cell is twice as large as the crystal's primitive cell. That folds the bands, so the next band can be the same one, brought from another wavevector.", "The remaining notes are on the crystal's structure and ground state.", "The ground state's moments on plutonium are the spins alone, without the orbital moments that spin–orbit coupling brings. The real moments on plutonium, and their order, may be quite different, or they may vanish."]}, "run_times": {"this_property": ["r²SCAN+rVV10 single point with band energies, 7 runs (12 atoms, 100 k-points, spin-polarised): from 78 s (bands at 2 k-points) to 4.2 min (bands at 320 k-points) on 16 vCPUs (Intel Xeon), summing to 16 min.", "BoltzTraP2, band interpolation and Boltzmann transport (12 atoms, 24 bands, 513 irreducible k-points): 16 s on 4 vCPUs (Intel Xeon).", "Together these used 4.3 vCPU-hours."]}}